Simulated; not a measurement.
{"formula": "Sc14HfIn", "space_group": "P4/mmm", "property": "Bader charges", "method": {"name": "r²SCAN, with Bader's analysis of an all-electron density by linearised augmented plane waves (LAPW), on the structure that was relaxed by PAW", "program": "The DFT code, after a first analysis in the DFT code", "known_error": "LAPW is used since a first analysis by PAW showed a very flat density between the atoms. There a small change of the density can create, remove or multiply the electrons outside the atoms, and the DFT code warns that even a small error or strain can change an atom's charge by over 1 e. We give no figure for LAPW's own error, and these values are for one functional, one volume and one k-mesh, and for its default basis. A larger basis can still change or remove a faint maximum."}, "notes": ["Sites are numbered by element in the order of the structure's list, and are given only where an element's atoms differ by 0.05 e or more.", "A Bader charge is not an oxidation state: in a salt it's usually smaller, and in an alloy it also counts how the atoms share the space.", "Our own script averages the atoms' charges, and gives any maximum of the density on a bond between two like atoms of a non-metal or metalloid to those atoms.", "Electrons between the atoms, as in an electride, count as an atom's unless the density has a maximum there.", "The values leave out spin–orbit coupling.", "The remaining notes are on the crystal's structure and ground state.", "r²SCAN can give a metal moments that are too large, or that the real one lacks, and can choose the wrong order."], "values": {"mean_charges_e": {"Sc": 0.43, "Hf": -3.06, "In": -2.3}, "charges_of_unlike_sites_e": {"Sc1": -0.91, "Sc2": 0.41, "Sc3": 0.38, "Sc4": 0.47, "Sc5": 0.6}, "mean_basin_volumes_Å3": {"Sc": 21.1, "Hf": 48.1, "In": 41.7}, "electrons_outside_the_atoms_per_formula_unit": 0.67}, "structure": {"cell": {"a": 6.499, "c": 9.269}, "sites": [["Sc", "1a", 0, 0, 0], ["Sc", "1c", 0.5, 0.5, 0], ["Sc", "2e", 0, 0.5, 0.5], ["Sc", "2f", 0, 0.5, 0], ["Sc", "8r", 0.2451, 0.2451, 0.2557], ["Hf", "1b", 0, 0, 0.5], ["In", "1d", 0.5, 0.5, 0.5]], "relaxed_in": "r²SCAN", "starting_structure": "a calculated one from the Alexandria database"}, "ground_state": {"method": "r²SCAN", "program": "dft", "energy_above_hull_meV_per_atom": 92, "magnetic_order": "antiferromagnetic"}, "notes_on_the_results": {"notes": ["The density has maxima away from the nuclei, whose 0.67 electrons per formula unit belong to no atom.", "Those maxima are faint: on the way to a nearby nucleus the density falls by at most 0.042%. The charges of a formula unit's atoms add up to the electrons outside the atoms, and so depend on them too.", "Without the faint maxima, the charge of one of Sc's sites would be about 0.17 e lower, by a rough estimate that shares each maximum equally among its nearest atoms.", "A run by PAW on the same build, with a cutoff of 700 eV, has 0.64 electrons per formula unit outside the atoms, and the same charges within 0.04 e.", "The LAPW run was spin-polarised, and its cell of 32 atoms ended with an absolute magnetisation of 9.50 μB, for the first analysis's 9.43."]}, "run_times": {"this_property": ["r²SCAN single point with Bader charges (32 atoms, 250 k-points, spin-polarised): 4.1 min on 16 vCPUs (Intel Xeon).", "r²SCAN all-electron LAPW single point with Bader charges (32 atoms, 250 k-points, spin-polarised): 8.6 min on 16 vCPUs (Intel Xeon).", "r²SCAN single point with Bader charges (32 atoms, 250 k-points, spin-polarised, 700 eV cutoff): 2.0 min on 16 vCPUs (Intel Xeon).", "Together these used 3.9 vCPU-hours."]}}